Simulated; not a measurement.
{"formula": "Li2Tl(CO3)(PO4)", "space_group": "P2_1/m", "property": "band gap", "method": {"name": "HSE06, without phonons or spin–orbit coupling, but for the values that name the coupling", "program": "dft", "known_error": "In our tests on 150 semiconductors to which it gave 1 to 4 eV, HSE06 missed the measured gap by 0.3 eV on average, and was up to about 1 eV too narrow in ionic ones."}, "notes": ["The change that spin–orbit coupling makes to the gap is from HSE06 made self-consistent with it.", "Coordinates of k are in the reciprocal axes of the conventional cell."], "structure": {"cell": {"a": 4.814, "b": 6.515, "c": 9.338, "beta": 96.92}, "sites": [["Li", "4f", 0.2146, -0.0067, 0.3319], ["Tl", "2e", 0.2524, 0.25, 0.8763], ["C", "2e", 0.2581, 0.25, 0.5717], ["P", "2e", 0.7619, 0.25, 0.1094], ["O", "2e", 0.0094, 0.25, 0.606], ["O", "2e", 0.3149, 0.25, 0.4427], ["O", "2e", 0.437, 0.25, 0.1015], ["O", "2e", 0.469, 0.25, 0.6775], ["O", "2e", 0.8208, 0.25, 0.9509], ["O", "4f", 0.1159, 0.5618, 0.8064]], "relaxed_in": "r²SCAN", "starting_structure": "a calculated one from the Materials Project"}, "values": {"band_gap_eV": 3.32, "gap_type": "indirect", "valence_top_at": "zone-boundary point k = (0.5, 0, −0.5)", "conduction_bottom_at": "Γ", "least_direct_gap_eV": 3.48, "least_direct_gap_at": "Γ", "band_gap_with_spin_orbit_eV": 3.34, "least_direct_gap_with_spin_orbit_eV": 3.5}, "ground_state": {"method": "r²SCAN", "program": "dft", "energy_above_hull_meV_per_atom": 56, "band_gap_eV": 2.14, "band_gap_with_spin_orbit_eV": 2.15, "magnetic_order": "none"}, "run_times": {"this_property": ["HSE06 single point with band energies (24 atoms, 30 k-points, bands at 6 k-points): 37 s on 16 vCPUs (Intel Xeon).", "HSE06 single point (24 atoms, 18 k-points): 13 s on 16 vCPUs (Intel Xeon).", "HSE06+SOC single point (24 atoms, 18 k-points): 2.1 min on 16 vCPUs (Intel Xeon).", "Together these used 47 vCPU-minutes."]}}